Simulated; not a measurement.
{"formula": "KBr", "space_group": "Fm-3m", "property": "the optical frequencies, with the atoms that move in each", "method": {"name": "lattice dynamics at Γ, starting from the crystal as relaxed in revTPSS", "program": "VASP 6.6.1", "run_in": "revTPSS", "as_run": ["VASP calculated the vibrations at Γ from displacements in revTPSS, for the relaxed crystal."], "in_general": "The harmonic frequencies at the zone centre of the primitive cell are calculated in the ground state's own method and magnetic order, for a metal or an insulator. They leave out the longitudinal shift, anharmonicity and the rest of the zone, so they can't show that a crystal is stable. Against 15 or more crystals' measurements, r²SCAN's and HSE06's highest frequency was typically 2 or 3% off, more if soft. Our DFT code gives the force constants, or VASP the forces on displaced atoms, from which our own scripts take them. The scripts impose the crystal's symmetry and the acoustic sum rule, and find the modes."}, "notes": ["VASP calculated the vibrations at Γ from displacements in revTPSS, for the relaxed crystal."], "values": {"lowest_optical_vibration_at_Γ_in_cm⁻¹": 103, "highest_vibration_at_Γ_without_the_longitudinal_shift_in_cm⁻¹": 103}, "structure": {"cell": {"a": 6.681}, "sites": [["K", "4a", 0, 0, 0], ["Br", "4b", 0.5, 0.5, 0.5]], "relaxed_in": "revTPSS", "starting_structure": "a measured one from the Crystallography Open Database"}, "notes_on_the_results": {"notes": ["Optical vibrations at Γ in cm⁻¹: 103 (×3). Its kinetic energy is 67% K and 33% Br. In a polar crystal these are the transverse frequencies.", "Each element's frequency in cm⁻¹, if one of its atoms moved in every primitive cell, all in step, with the other atoms held, as a root mean square over sites and directions: K 84 and Br 59. The root mean square of all the frequencies at Γ, with the three acoustic ones as zero, is 73 cm⁻¹."]}, "run_times": {"this_calculation": ["VASP, revTPSS forces in one displaced cell for Γ phonons, 2 runs (2 atoms, 5×5×5 k-mesh): 18 to 23 s each on 16 vCPUs."]}}